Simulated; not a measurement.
{"formula": "MgCdTe2", "space_group": "P3m1", "property": "Raman spectrum", "method": {"name": "harmonic modes at Γ, from force constants by displacements in r²SCAN+rVV10, and Born charges and Raman tensors by perturbation theory in r²SCAN, with Placzek's formula for a powder's areas at 532 nm and 300 K, off resonance", "program": "The DFT code, with our own scripts for the modes, their symmetries and their areas", "known_error": "In our tests on 40 insulators, half of 110 measured Raman lines were met within 1.4%, and nine in ten within 7%; the line of largest area was the one that is measured strongest in 8 of 10 crystals (whose spectra we took from memory), and no efficiency was set against a measured one."}, "notes": ["Strongest means of largest area. Widths aren't calculated, and a narrow line may stand taller.", "Only a few kinds of bond are examined in naming a mode's motion, so it may also stretch others.", "Stability away from Γ wasn't calculated.", "The values leave out spin–orbit coupling.", "The remaining notes are on the crystal's structure and ground state.", "The gap in r²SCAN+rVV10 is typically 20 to 30% too narrow, by our tests.", "With spin–orbit coupling a gap in r²SCAN+rVV10 is usually too narrow, so it needn't be nearer the real one than the gap without."], "caution": "Some of these results are doubtful; see the notes after them.", "values": {"lines_allowed_by_symmetry": 6, "strongest_line_cm-1": 103, "strongest_line_percent_of_area": 63, "strongest_line_efficiency_1e-9_per_cm_per_sr": 3300, "total_efficiency_1e-9_per_cm_per_sr": 5200, "lines": [{"frequency_cm-1": 21, "symmetry": "E", "area_percent_of_strongest": null, "kinetic_energy_and_motion": "Te 74%"}, {"frequency_cm-1": 103, "symmetry": "A1", "area_percent_of_strongest": 100, "kinetic_energy_and_motion": "Te 78%"}, {"frequency_cm-1": 104, "symmetry": "E", "area_percent_of_strongest": 24, "kinetic_energy_and_motion": "Cd 57%, Te 42%; stretches Cd–Te"}, {"frequency_cm-1": 165, "symmetry": "A1", "area_percent_of_strongest": 7, "kinetic_energy_and_motion": "Cd 50%, Te 50%; stretches Cd–Te"}, {"frequency_cm-1": 203, "symmetry": "A1", "area_percent_of_strongest": 23, "kinetic_energy_and_motion": "Mg 86%; stretches Mg–Te"}, {"frequency_cm-1": 221, "symmetry": "E", "area_percent_of_strongest": 3, "kinetic_energy_and_motion": "Mg 81%, Te 19%; stretches Mg–Te"}], "optical_modes_by_where_symmetry_allows_them": {"Raman and infrared": "3A1 + 3E"}, "mean_electronic_permittivity": 7.72}, "structure": {"cell": {"a": 4.405, "c": 7.344}, "sites": [["Mg", "1a", 0, 0, 0], ["Cd", "1b", "1/3", "2/3", 0.4666], ["Te", "1b", "1/3", "2/3", 0.841], ["Te", "1c", "2/3", "1/3", 0.2866]], "relaxed_in": "r²SCAN+rVV10", "starting_structure": "a calculated one from the Alexandria database"}, "ground_state": {"method": "r²SCAN+rVV10", "program": "dft", "energy_above_hull_meV_per_atom": 77, "magnetic_order": "none"}, "notes_on_the_results": {"notes": ["Its lines under 50 cm⁻¹ aren't counted among the strongest, in the shares or in the efficiencies. They lie close to the laser's own line, and their areas go nearly as the inverse square of an unsure frequency. As calculated, and in percent of the strongest line above 50 cm⁻¹, the area is 512 at 21 cm⁻¹.", "A spectrum might not resolve the strongest and the line at 103.8 cm⁻¹. As one line, they would have an efficiency of 4077 × 10⁻⁹ per cm and steradian, but only vibrations that symmetry makes equal count as one line here.", "In the vibration at 103 cm⁻¹, with the largest move of an atom taken as 0.1 Å, the first-order changes of length include −0.01 to +0.07 Å for Cd–Te (2.75 to 2.87 Å long, and changing most at 2.87) and −0.11 to +0.02 Å for Mg–Te (2.80 to 3.30 Å long, and changing most at 3.30).", "For the three strongest lines above 50 cm⁻¹, the sites with at least 15% of the kinetic energy are: Te2 (66%) in the A1 line at 103 cm⁻¹; Cd (57%) and Te2 (42%) in the E line at 104 cm⁻¹; Mg (86%) in the A1 line at 203 cm⁻¹. An element's sites are numbered in the structure's order.", "With a least direct gap of only 1.65 eV in r²SCAN+rVV10, the Raman strengths are rough, and in our test a gap of 1.2 eV gave ZnO the wrong strongest line. They grow fast as a gap narrows, so any error in the gap shows in them, and a laser of 2.33 eV that is near the real gap, or above it, gives other strengths, by resonance.", "The polar mode at 21 cm⁻¹ is so soft that a small error in the forces would move it far.", "Polar modes are given at their transverse frequencies, with only the Raman area that is scattered within about 15 cm⁻¹ of those. Their longitudinal and oblique waves scatter at other frequencies, up to 260 cm⁻¹, and are left out of the lines, the total and the shares.", "The remaining notes are on the crystal's structure and ground state.", "In a separate calculation of its elastic constants at 0 K, a strain lowered the structure's energy, so it came out mechanically unstable. These values are for it undistorted.", "Another structure of this formula, one from the Materials Project in space group R3m, lies 75 meV per atom below the crystal."]}, "run_times": {"this_property": ["r²SCAN+rVV10 finite-difference Γ-point phonons with their ground state (4 atoms, 144 k-points): 17 s on 16 vCPUs (AMD EPYC).", "r²SCAN DFPT permittivity and Born charges with their ground state (4 atoms, 144 k-points, 405-point k-mesh for the density and further k-points of its own for the field's response): 74 s on 4 vCPUs (Intel Xeon).", "r²SCAN DFPT Raman tensors and χ⁽²⁾ with their ground state (4 atoms, 75 k-points, 600-point k-mesh for the density and further k-points of its own for the field's response): 92 s on 16 vCPUs (AMD EPYC).", "Together these used 34 vCPU-minutes."]}}